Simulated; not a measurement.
{"formula": "GaPO4", "space_group": "P3_121", "property": "surface energy and band edges", "of": {"face": "(1 0 -1 1)", "terminations": ["half a plane of Ga, with GaO at 0.51 Å beneath it as cut", "half a plane of Ga, with GaO at 0.51 Å beneath it as cut"]}, "method": {"name": "r²SCAN on a slab, with HSE06 for the band edges that are marked so", "program": "dft", "known_error": "In our tests on ten faces, ionisation energies were on average 0.4 eV off in HSE06 and 0.8 in r²SCAN, and up to 1.1 and 1.7 too low (MgO), and seven faces' affinities 0.3 and 0.4 eV off on average, and up to 0.9 and 1.2; the surface energy is untested."}, "notes": ["The cut parts groups that share a corner in the crystal, and leaves the bridging O on only one of them. Such a face may bond again in a way that wasn't found, and lie much lower.", "The band edges are the crystal's own, and leave out the face's states in the gap, which either side may hold.", "The cut leaves half of one plane on each side, and a face that ends in a whole plane can have very different values.", "The cut breaks 6.9 Ga–O (1.82 to 1.83 Å) bonds per nm², for the two new faces together.", "The slab's two sides end in the same planes, but their atoms may lie differently, so its energy and stress are their means, and any pair of numbers has one for each.", "The slab is bare and stoichiometric. A learned potential (PET-OMat) chose its cut and starting positions, from which r²SCAN relaxed it, with its middle held. A reconstruction may have been missed.", "The remaining notes are on the crystal's structure and ground state.", "The gap in r²SCAN is typically 20 to 30% too narrow, by our tests."], "caution": "Some of these results are doubtful; see the notes after them.", "structure": {"cell": {"a": 4.904, "c": 11.082}, "sites": [["Ga", "3a", 0.4561, 0, "1/3"], ["P", "3b", 0.4559, 0, "5/6"], ["O", "6c", 0.0886, 0.6808, 0.2746], ["O", "6c", 0.1343, 0.7259, 0.7951]], "relaxed_in": "r²SCAN", "starting_structure": "a measured one from the Crystallography Open Database", "slab": {"atoms": 180, "thickness_A": 19.8, "surface_cell": {"a": 9.81, "b": 12.12, "gamma": 78.3}}}, "values": {"mean_surface_energy_J_per_m2": 1.1, "ionisation_energy_eV": [9.15, 9.13], "electron_affinity_eV": [3.73, 3.72], "ionisation_energy_hse06_eV": [10.04, 10.02], "electron_affinity_hse06_eV": [3.36, 3.34], "filled_surface_states_above_valence_top_eV": 1.39, "empty_surface_states_below_conduction_bottom_eV": 0.33, "mean_tensile_surface_stress_averaged_over_directions_N_per_m": 0.1, "outer_atoms_move_out_from_slab_middle_A": [{"Ga": -1.16}, {"Ga": -1.14}]}, "ground_state": {"method": "r²SCAN", "program": "dft", "energy_above_hull_meV_per_atom": 0, "magnetic_order": "none"}, "notes_on_the_results": {"notes": ["Relaxing moves Ga atoms by up to 1.6 Å, so the values are of a face that has rearranged, and may no longer end as it was cut."]}, "run_times": {"this_property": ["The learned potential PET-OMat, first guess at the structure, which DFT may not use (18 atoms): 11 s on 4 vCPUs (AMD EPYC).", "The learned potential PET-OMat, screening and relaxations of candidate slabs, 4 runs: from 2.5 min (at most 128 atoms, 1 face) to 7.7 min (at most 128 atoms, 12 faces) on 16 vCPUs (Intel Xeon), summing to 19 min.", "r²SCAN relaxation in a fixed cell, 5 runs (cell with vacuum): from 78 s (108 atoms, 4 k-points, 7 steps) to 3.4 min (180 atoms, 4 k-points, 8 steps) on 16 vCPUs, summing to 11 min.", "r²SCAN single point, 11 runs: from 12 s (36 atoms, 42 k-points) to 16 min (180 atoms, 30 k-points, cell with vacuum) on 16 vCPUs (AMD EPYC), summing to 27 min.", "r²SCAN single point, 2 runs (18 atoms): 19 s (60 k-points) and 24 s (80 k-points) on 4 vCPUs (AMD EPYC).", "r²SCAN single point with band energies, 2 runs (cell with vacuum): 2.4 min (108 atoms, 10 k-points, bands at 18 k-points) and 5.0 min (180 atoms, 6 k-points, bands at 14 k-points) on 16 vCPUs (AMD EPYC).", "r²SCAN single point with band energies (18 atoms, 36 k-points, bands at 1 k-point): 10 s on 4 vCPUs (AMD EPYC).", "HSE06 single point with band energies (18 atoms, 36 k-points, bands at 1 k-point): 24 s on 16 vCPUs (AMD EPYC).", "HSE06 single point, 2 runs (cell with vacuum): 32 min (108 atoms, 2 k-points) and 34 min (72 atoms, 3 k-points) on 16 vCPUs (AMD EPYC).", "Together these used 35 vCPU-hours.", "These runs were for 3 cuts of its faces together."]}}